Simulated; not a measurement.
{"formula": "KLa2PtO5", "space_group": "P4/mbm", "property": "relaxed structure and formation energy", "method": {"name": "r²SCAN", "program": "our DFT code", "known_error": "On oxides and halides in our tests, it missed measured formation enthalpies by 0.07 eV per atom and volumes by 1% on average. Its competing phases and elements may have used any of our builds. Put on one zero, their energies agreed within 0.13 meV per atom in nine of ten, but about one magnetic run in fifty ended in another state."}, "notes": ["A learned potential took the relaxation's first steps, and DFT finished it. No distortion of lower symmetry was looked for, except any that an order of spins or orbitals brings, so the crystal may be unstable against one.", "The values with spin–orbit coupling rest on a further run, with no atom moved and the spins started along c. All the others leave it out. In our tests on six compounds, our DFT code and VASP differed by 0.01 eV per atom on average in the coupling's effect on the formation energy.", "The hull is built from a list of measured and predicted phases of these elements, in the same method. Most of those were relaxed by a learned potential and then loosely by DFT, which in a few left the potential's cell as it was.", "In our tests the cohesive energies of 22 transition metals missed by 0.4 eV per atom on average, and a compound carries its elements' errors in proportion.", "A label such as O1 counts that element's sites, in the structure's order.", "The formation energy is relative to bcc K, double hcp La, fcc Pt and O₂ molecules.", "Our list of phases has no other structure of this formula, so none was compared.", "Its gap is called direct or indirect in the zone of the magnetic cell, which is twice as large as the crystal's primitive cell and folds its bands.", "Its band edges weren't searched for again with spin–orbit coupling, so its gap with that may be too wide. Its two gaps alone don't show whether spin–orbit coupling has inverted the bands.", "The magnetic orders were compared without spin–orbit coupling, which is strong on Pt, and can change which is lowest.", "r²SCAN can choose the wrong magnetic order, or give one to a crystal that really has none."], "caution": "Some of these results are doubtful; see the notes after them.", "structure": {"cell": {"a": 6.983, "c": 5.83}, "sites": [["K", "2a", 0, 0, 0], ["La", "4h", 0.1812, 0.6812, 0.5], ["Pt", "2d", 0, 0.5, 0], ["O", "2b", 0, 0, 0.5], ["O", "8k", 0.3667, 0.8667, 0.2473]], "relaxed_in": "r²SCAN", "before_relaxation": {"source": "a calculated one from the Alexandria database", "space_group": "P4/mbm", "cell": {"a": 7.005, "c": 5.917}, "sites": [["K", "2a", 0, 0, 0], ["La", "4h", 0.1812, 0.6812, 0.5], ["Pt", "2d", 0, 0.5, 0], ["O", "2b", 0, 0, 0.5], ["O", "8k", 0.3665, 0.8665, 0.2507]]}}, "values": {"formation_energy_eV_per_atom": -2.517, "energy_above_hull_meV_per_atom": 28, "cohesive_energy_eV_per_atom": 5.69, "band_gap_eV": 0.12, "gap_is_direct": true, "least_direct_gap_eV": 0.12, "density_g_per_cm3": 6.92, "volume_Å3_per_atom": 15.79, "magnetic_order": "antiferromagnetic", "kind_of_order_is_decided_in_this_method": true, "net_moment_μB_per_formula_unit": 0.0, "formation_energy_with_spin_orbit_eV_per_atom": -2.53, "band_gap_with_spin_orbit_eV": 0.19, "dimensions_of_bonding": 3, "is_polar": false, "nearest_neighbours_Å": {"Pt–O": 1.95, "La–O": 2.35, "K–O": 2.92}, "neighbours": {"K": "10 O (2 at 2.92 and 8 at 3.08 Å)", "La": "8 O (2 at 2.35, 2 at 2.56 and 4 at 2.67 Å)", "Pt": "4 O at 1.95 Å [PtO₄ square, angles 85 to 95°]", "O1": "4 La at 2.56 Å and 2 K at 2.92 Å", "O2": "1 Pt at 1.95 Å, 3 La (1 at 2.35 and 2 at 2.67 Å) and 2 K at 3.08 Å"}, "shortest_distances_of_other_pairs_Å": {"La–Pt": 3.42, "K–Pt": 3.49, "La–La": 3.58, "K–La": 3.88}, "lowest_mixture_of_other_formulas": [{"formula": "La4PtO7", "space_group": "P-1", "share_of_atoms": 0.667, "formation_energy_eV_per_atom": -3.201, "structure_is_by_analogy": true}, {"formula": "K2PtO3", "space_group": "P6_3/mcm", "share_of_atoms": 0.333, "formation_energy_eV_per_atom": -1.233, "structure_is_by_analogy": true}], "energy_above_that_mixture_meV_per_atom": 28}, "notes_on_the_results": {"notes": ["Through its 8 O, La shares faces with 5 La, edges with 2 Pt, and corners with 2 La and 2 Pt. Through its 4 O, Pt shares edges with 4 La, and corners with 4 La. That count leaves out K.", "Without a U, the gap in r²SCAN of a compound with moments on an open d shell can be several times too narrow.", "Spin–orbit coupling takes its largest spin moment from 0.39 to 0.20 μB."]}, "run_times": {"relaxation_and_ground_state": ["The learned potential PET-MAD, first guess at the structure, which DFT may not use (18 atoms): 13 s on 4 vCPUs (AMD EPYC).", "Our DFT code, r²SCAN single point, 8 runs (18 atoms): from 15 s (72 k-points, light settings) to 34 s (72 k-points, spin-polarised, light settings) on 4 vCPUs (Intel Xeon), summing to 3.8 min.", "Our DFT code, r²SCAN single point, 8 runs (spin-polarised): from 6 s (36 atoms, 36 k-points, light settings) to 35 s (36 atoms, 54 k-points, light settings) on 16 vCPUs, summing to 2.6 min.", "Our DFT code, r²SCAN relaxation, 2 runs (spin-polarised, 5 steps): 29 s (36 atoms, 36 k-points) and 33 s (18 atoms, 128 k-points) on 16 vCPUs (Intel Xeon).", "Our DFT code, r²SCAN single point with band energies, 4 runs (36 atoms, spin-polarised): from 32 s (36 k-points, bands at 10 k-points) to 1.9 min (150 k-points, bands at 44 k-points) on 16 vCPUs (Intel Xeon), summing to 4.4 min.", "Our DFT code, r²SCAN+SOC single point with band energies (36 atoms, 36 k-points, bands at 10 k-points): 1.9 min on 16 vCPUs (Intel Xeon).", "Together these used 2.9 vCPU-hours."]}}